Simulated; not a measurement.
{"material": "amorphous Si₆₉Al₃₁ oxynitride with 37% N", "family": "silicate glasses and oxynitrides", "design": {"base": "Si", "second": "Al", "second_percent": 31, "third": null, "third_percent": 0, "fourth": null, "fourth_percent": 0, "nitrogen": 37}, "nominal_atomic_percent": {"Al": 12.12, "N": 22.53, "O": 38.36, "Si": 26.99}, "method": "One cell of this glass, which learned potentials quenched from the melt and DFT then relaxed. One cell's values scatter about the glass's. Springs kept the hot anions from pairing. So fast a quench leaves more disorder than a real glass has, and the composition may really crystallise or unmix. VASP then calculated the cells in r²SCAN+rVV10 at one k-point, without spin. A cell counts as relaxed if no force is over 0.15 eV/Å. A learned potential proposes how the ions follow a strain or a field, and directions in which it slides are pinned. That can leave one cell's modulus a fifth too high. The moduli are Voigt's averages, an upper bound. Neighbours are counted within 1.32 times the cation's usual distance to its three nearest anions, and their means are over the cations. The mean bond length averages each kind of bond's median. The formation energy is from the elements' crystals and molecules, whose runs had their own cutoff and k-meshes, with no correction. The electrons' responses are plain r²SCAN's. The spectrum is of independent electrons on a finer mesh, with the empty bands raised by HSE06's shift. Tauc's line is fitted where α is 30,000 to 200,000 per cm, and no gap is given where it ends well below the cells' lowest transitions. The index is at 633 nm, from ε∞ in a finite field, with that spectrum's dispersion.", "check_against_measurements": {"summary": "Against measurements on dense films and bulk glasses of oxides and oxynitrides, this method's mean error, and its root-mean-square error in a change, were: density 1% low and 5% (45 cases); Young's modulus 18% low and 21% (29 cases); index 1% high and 3% (34 cases); dielectric constant κ 3% low and 37% (76 cases); Tauc gap 13% low and 23% (31 cases, and 1 with no value). Over amorphous materials of all sorts, they were 1% high and 2% for 50 bond lengths, and 1% high and 13% for 53 coordination numbers. No formation energy or thermal conductivity was compared.", "properties": {"density": {"bar": "met", "least_change_taken_as_resolved": "12%"}, "Young's modulus": {"bar": "missed, with an error in a change of 21% (23% among films), against a bar of 11% and 64% for predicting no change", "least_change_taken_as_resolved": "26%"}, "refractive index": {"bar": "missed, with an error in a change of 4.1% among films, against a bar of 3.5% and 19% for predicting no change", "least_change_taken_as_resolved": "7%"}, "dielectric constant κ": {"bar": "missed, with an error in a change of 37% (45% among films), against a bar of 15% and 90% for predicting no change", "least_change_taken_as_resolved": "45%"}, "Tauc gap": {"bar": "missed, with an error in a change of 23%, against a bar of 9% and 39% for predicting no change", "least_change_taken_as_resolved": "26%"}, "mean bond length": {"bar": "missed, with an error in a change of 2.7% among films, against a bar of 2% and 22% for predicting no change", "least_change_taken_as_resolved": "4%"}, "mean coordination number": {"bar": "missed, with an error in a change of 13% (15% among films), against a bar of 10% and 69% for predicting no change", "least_change_taken_as_resolved": "17%"}}}, "atoms_in_the_cell": {"Al": 12, "N": 22, "O": 37, "Si": 26}, "density_g_per_cm3": 2.899, "youngs_modulus_gpa": 160.559, "mean_coordination": 4.053, "mean_bond_length_angstrom": 1.724, "formation_energy_ev_per_atom": -2.253, "static_dielectric_constant": 7.085, "refractive_index": 1.767, "tauc_gap_ev": 5.166, "bulk_modulus_gpa": 116.457, "shear_modulus_gpa": 63.201, "electronic_dielectric_constant": 3.06, "hse06_gap_between_levels_at_gamma_ev": 4.445, "failures": [], "structure_from_the_learned_potential": {"cubic_cell_side_angstrom": 10.375, "positions_angstrom": {"Al": [[1.6, 7.613, 9.5], [0.936, 3.64, 6.748], [1.135, 3.859, 0.385], [9.451, 2.095, 4.676], [8.234, 2.194, 7.759], [6.107, 4.411, 6.637], [7.802, 0.103, 3.366], [4.427, 10.055, 0.697], [5.441, 1.148, 8.576], [2.664, 4.651, 2.939], [0.848, 1.946, 2.232], [9.016, 8.698, 8.757]], "N": [[9.982, 9.741, 7.547], [3.655, 1.162, 4.644], [1.371, 10.104, 5.803], [2.277, 3.121, 1.843], [9.316, 3.199, 3.178], [4.861, 8.853, 4.14], [6.357, 0.801, 4.343], [7.248, 8.833, 2.648], [4.986, 8.502, 6.898], [4.466, 0.801, 2.154], [8.284, 9.332, 0.003], [2.463, 8.858, 8.385], [10.152, 8.067, 5.279], [5.347, 2.817, 6.107], [9.133, 0.258, 4.658], [8.186, 1.159, 1.756], [1.893, 8.623, 3.237], [7.272, 7.631, 5.266], [5.01, 9.951, 9.371], [10.198, 7.489, 9.401], [4.035, 4.137, 4.077], [2.053, 3.475, 9.187]], "O": [[1.738, 8.174, 0.887], [7.594, 8.289, 7.877], [5.853, 6.438, 3.126], [10.254, 3.637, 5.349], [9.795, 3.439, 7.755], [2.399, 6.078, 9.502], [9.092, 5.835, 4.114], [3.918, 1.747, 7.992], [4.65, 7.341, 9.244], [3.144, 6.197, 2.287], [1.123, 5.034, 3.589], [4.837, 3.404, 1.262], [1.011, 0.336, 1.574], [5.932, 5.106, 10.01], [7.55, 3.725, 1.051], [1.471, 1.038, 8.353], [8.977, 5.921, 6.698], [1.762, 5.097, 7.077], [8.743, 5.277, 9.326], [10.193, 2.693, 0.861], [0.928, 1.625, 3.992], [4.228, 4.887, 8.062], [9.772, 8.688, 2.163], [8.583, 1.483, 9.325], [4.16, 8.517, 1.428], [2.279, 2.599, 5.962], [2.595, 7.797, 5.662], [7.417, 3.872, 7.718], [0.282, 5.327, 0.719], [6.572, 4.841, 5.029], [6.087, 2.364, 9.664], [8.105, 2.294, 5.886], [6.239, 6.132, 7.495], [4.588, 6.419, 5.313], [3.238, 1.376, 0.089], [6.765, 1.038, 7.353], [8.408, 6.801, 1.0]], "Si": [[1.329, 9.939, 7.672], [6.119, 3.621, 0.278], [6.327, 7.912, 3.716], [8.703, 2.799, 1.677], [0.884, 9.178, 1.951], [8.798, 4.784, 7.831], [4.243, 8.755, 8.464], [9.566, 6.249, 10.341], [5.242, 5.931, 8.84], [6.553, 7.734, 6.848], [5.28, 5.376, 4.248], [8.287, 0.569, 0.198], [4.831, 0.248, 3.761], [6.557, 1.657, 5.781], [3.974, 2.814, 5.166], [8.338, 8.357, 1.431], [8.871, 6.875, 5.327], [4.187, 7.977, 5.476], [9.862, 9.71, 5.826], [2.695, 1.918, 8.976], [1.395, 8.45, 4.844], [2.603, 4.918, 8.438], [2.039, 1.15, 5.069], [3.737, 2.216, 1.468], [10.048, 4.544, 3.956], [2.936, 7.742, 2.073]]}}, "structure_relaxed_by_dft": {"cubic_cell_side_angstrom": 10.382, "positions_angstrom": {"Al": [[1.612, 7.614, 9.49], [0.916, 3.659, 6.707], [1.166, 3.862, 0.419], [9.393, 2.128, 4.671], [8.218, 2.2, 7.792], [6.039, 4.406, 6.701], [7.8, 0.1, 3.371], [4.41, 10.068, 0.687], [5.437, 1.141, 8.577], [2.657, 4.636, 2.957], [0.983, 1.855, 2.176], [9.028, 8.722, 8.762]], "N": [[9.981, 9.785, 7.561], [3.635, 1.159, 4.628], [1.355, 10.136, 5.798], [2.35, 3.101, 1.839], [9.111, 3.268, 3.246], [4.85, 8.854, 4.138], [6.356, 0.784, 4.364], [7.245, 8.833, 2.649], [4.988, 8.526, 6.904], [4.507, 0.79, 2.157], [8.292, 9.338, 0.006], [2.464, 8.886, 8.399], [10.15, 8.101, 5.297], [5.337, 2.793, 6.125], [9.139, 0.281, 4.652], [8.186, 1.153, 1.767], [1.883, 8.598, 3.239], [7.27, 7.654, 5.274], [5.039, 9.952, 9.388], [10.215, 7.503, 9.387], [4.024, 4.14, 4.105], [2.117, 3.478, 9.246]], "O": [[1.73, 8.104, 0.891], [7.616, 8.313, 7.873], [5.862, 6.43, 3.153], [10.241, 3.655, 5.327], [9.807, 3.456, 7.752], [2.43, 6.088, 9.471], [9.103, 5.899, 4.099], [3.907, 1.711, 7.98], [4.646, 7.36, 9.25], [3.157, 6.178, 2.311], [1.062, 4.963, 3.496], [4.924, 3.393, 1.283], [1.06, 0.263, 1.508], [5.935, 5.131, 10.029], [7.62, 3.706, 0.955], [1.461, 1.053, 8.394], [8.993, 5.932, 6.685], [1.811, 5.063, 7.072], [8.732, 5.312, 9.3], [10.249, 2.693, 0.985], [0.915, 1.637, 3.932], [4.283, 4.876, 8.051], [9.768, 8.687, 2.165], [8.606, 1.498, 9.354], [4.138, 8.527, 1.412], [2.244, 2.594, 5.949], [2.587, 7.834, 5.685], [7.406, 3.881, 7.727], [0.283, 5.317, 0.671], [6.539, 4.851, 5.102], [6.076, 2.397, 9.618], [8.102, 2.286, 5.925], [6.253, 6.165, 7.517], [4.562, 6.431, 5.326], [3.291, 1.364, 0.094], [6.766, 1.022, 7.376], [8.423, 6.801, 0.989]], "Si": [[1.322, 9.967, 7.687], [6.162, 3.635, 0.25], [6.329, 7.914, 3.728], [8.705, 2.794, 1.716], [0.884, 9.123, 1.938], [8.789, 4.796, 7.814], [4.249, 8.782, 8.474], [9.575, 6.26, 10.32], [5.261, 5.962, 8.855], [6.559, 7.76, 6.857], [5.269, 5.379, 4.281], [8.29, 0.567, 0.209], [4.835, 0.238, 3.769], [6.554, 1.64, 5.804], [3.977, 2.8, 5.17], [8.334, 8.355, 1.43], [8.869, 6.91, 5.332], [4.183, 7.995, 5.489], [9.851, 9.747, 5.838], [2.711, 1.912, 8.996], [1.386, 8.474, 4.858], [2.639, 4.897, 8.443], [2.015, 1.162, 5.037], [3.813, 2.217, 1.473], [9.979, 4.554, 3.93], [2.944, 7.723, 2.078]]}}, "run_times": ["melt and quench on the learned potential PET-MAD-S 1.6 (with VASP's single points, to correct its pressure), 6 runs (97 to 102 atoms): 4,908 to 5,677 s each on 4 vCPUs (AMD EPYC).", "r²SCAN+rVV10 relaxation in VASP, 6 runs (97 to 102 atoms): 203 to 278 s each on 16 vCPUs (AMD EPYC, Intel Xeon).", "r²SCAN response to a field in VASP, 4 runs (97 to 100 atoms): 440 to 627 s each on 16 vCPUs (AMD EPYC, Intel Xeon).", "r²SCAN+rVV10 force constants in VASP, 4 runs (97 to 100 atoms): 380 to 555 s each on 16 vCPUs (AMD EPYC, Intel Xeon).", "r²SCAN+rVV10 elastic constants in VASP, 6 runs (97 to 102 atoms): 629 to 1,012 s each on 16 vCPUs (AMD EPYC, Intel Xeon).", "HSE06 levels in VASP, 4 runs (97 to 100 atoms): 100 to 115 s each on 16 vCPUs (AMD EPYC).", "r²SCAN optical spectrum in VASP, 4 runs (97 to 100 atoms): 322 to 651 s each on 16 vCPUs (AMD EPYC, Intel Xeon)."]}